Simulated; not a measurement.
{"formula": "Sc3MgAl12", "space_group": "P4/mmm", "property": "orbital make-up of the electronic states", "method": {"name": "r²SCAN, with Löwdin's projections of the states", "program": "our DFT code", "known_error": "In our tests on 61 crystals, our DFT code and VASP agreed within 0.05 eV on a centre and 1 point on a share nine times in ten, but another choice of orbitals often changes a share by 10 to 60% of itself, and typically moves a centre by 0.1 eV, or by 0.3 for an early metal's d and 0.7 for a metal's p."}, "notes": ["Our DFT code projects the states on free atoms' orbitals, made orthogonal by Löwdin's method, and our own script averages over energy, so counts and shares are approximate.", "A shell's centre is the mean energy of the middle 80% of its filled states, over all its element's atoms, and its marks are the means around their 10% and 90% points. Its count includes its share of the bonds, so a formally empty shell has one too.", "Energies are from the Fermi level, and states are counted down to −17 eV. A shell may have gaps between its marks, so its centre is a mean and needn't be a level. Weight in a distant band can pull a mark far out, and the centre too.", "Densities of states are of both spins, and are converged to about 5%, except beside narrow peaks and in dips. Those at the Fermi level are averaged over about 0.1 eV, so beside a steep edge they take in its tail.", "The rest of the states lies in shells that aren't named, such as most elements' outer s, or in no orbital, as between the atoms. Most metals' empty p shells aren't projected on, so their neighbours' counts and shares take in part of that weight.", "The d shell of Sc is wide enough to take in part of the neighbours' states, so its weight in the filled states and at the Fermi level can be too high."], "values": {"filled_shells": {"Sc 3d": {"electrons_per_atom": 2.2, "centre_eV": -2.16, "lower_mark_eV": -5.3, "upper_mark_eV": -0.4}, "Al 3p": {"electrons_per_atom": 2.2, "centre_eV": -3.74, "lower_mark_eV": -7.8, "upper_mark_eV": -1.0}}, "states_at_the_fermi_level_per_eV_per_atom": 0.33, "mean_states_per_eV_per_atom_in_ranges_from_the_fermi_level": {"−1.5 to 0 eV": 0.34, "−0.3 to 0 eV": 0.33, "0 to 0.3 eV": 0.36, "0 to 1.5 eV": 0.47}, "shares_at_the_fermi_level_percent": {"Al 3p": 49, "Sc 3d": 31, "the rest": 19}, "states_at_the_fermi_level_per_eV_per_atom_of_its_element": {"Sc 3d": 0.55, "Al 3p": 0.22}}, "structure": {"cell": {"a": 4.086, "c": 16.395}, "sites": [["Sc", "1a", 0, 0, 0], ["Sc", "2g", 0, 0, 0.2491], ["Mg", "1b", 0, 0, 0.5], ["Al", "1c", 0.5, 0.5, 0], ["Al", "1d", 0.5, 0.5, 0.5], ["Al", "2h", 0.5, 0.5, 0.2496], ["Al", "4i", 0, 0.5, 0.1247], ["Al", "4i", 0, 0.5, 0.3754]], "relaxed_in": "r²SCAN", "starting_structure": "a calculated one from the Alexandria database"}, "ground_state": {"method": "r²SCAN", "program": "our DFT code", "energy_above_hull_meV_per_atom": 17, "magnetic_order": "none"}, "notes_on_the_results": {"notes": ["Within 1.5 eV of the Fermi level the density of states, per eV and atom and averaged over about 0.1 eV, is highest (0.57) at +1.15 eV. Within 1.5 eV of the Fermi level it is lowest (0.25) at −0.70 eV."]}, "run_times": {"this_property": ["Our DFT code, r²SCAN single point with density of states (16 atoms, 243 k-points, 1,024-point k-mesh for the density of states): 16 s on 16 vCPUs (AMD EPYC)."]}}